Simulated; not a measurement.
{"formula": "Ac3AlVS7", "space_group": "P6_3", "property": "relaxed structure and formation energy", "method": {"name": "r²SCAN", "program": "dft", "known_error": "On compounds other than oxides and halides in our tests, it missed measured formation enthalpies by 0.06 eV per atom and volumes by 1.6% on average."}, "notes": ["A learned potential took the relaxation's first steps, and DFT finished it. No distortion of lower symmetry was looked for, except any that an order of spins or orbitals brings, so the crystal may be unstable against one.", "The values with spin–orbit coupling rest on a further run, with no atom moved and the spins started along c. All the others leave it out.", "The hull is built from a list of measured and predicted phases of these elements, in the same method. Most of those were relaxed by a learned potential and then loosely by DFT, which in a few left the potential's cell as it was.", "In our tests the cohesive energies of 22 transition metals missed by 0.4 eV per atom on average, and a compound carries its elements' errors in proportion.", "A label such as S1 counts that element's sites, in the structure's order.", "The formation energy is relative to fcc Al, fcc Ac, bcc V and orthorhombic S₈.", "Our list of phases has no other structure of this formula, so none was compared.", "Actinium has no stable isotope, so this crystal is radioactive.", "r²SCAN can choose the wrong magnetic order, or give one to a crystal that really has none."], "caution": "Some of these results are doubtful; see the notes after them.", "structure": {"cell": {"a": 10.619, "c": 6.048}, "sites": [["Al", "2b", "1/3", "2/3", 0], ["Ac", "6c", 0.132, 0.3728, 0.5781], ["V", "2a", 0, 0, 0.3552], ["S", "2b", "1/3", "2/3", 0.3654], ["S", "6c", 0.079, 0.2228, 0.1068], ["S", "6c", 0.1097, 0.5903, 0.8608]], "relaxed_in": "r²SCAN", "before_relaxation": {"source": "a guess, made by putting other elements into another crystal's structure, and relaxing or resizing it with learned potentials", "space_group": "P6_3", "cell": {"a": 10.559, "c": 6.124}, "sites": [["Al", "2b", "1/3", "2/3", 0], ["Ac", "6c", 0.1339, 0.3739, 0.578], ["V", "2a", 0, 0, 0.369], ["S", "2b", "1/3", "2/3", 0.3614], ["S", "6c", 0.0801, 0.2229, 0.1187], ["S", "6c", 0.1094, 0.5896, 0.8606]]}}, "values": {"formation_energy_eV_per_atom": -2.141, "energy_above_hull_meV_per_atom": 0, "cohesive_energy_eV_per_atom": 5.43, "band_gap_eV": 1.73, "gap_is_direct": false, "least_direct_gap_eV": 1.83, "density_g_per_cm3": 5.53, "volume_Å3_per_atom": 24.61, "magnetic_order": "antiferromagnetic", "kind_of_order_is_decided_in_this_method": true, "net_moment_μB_per_formula_unit": 0.0, "formation_energy_with_spin_orbit_eV_per_atom": -2.136, "band_gap_with_spin_orbit_eV": 1.73, "dimensions_of_bonding": 3, "is_polar": true, "nearest_neighbours_Å": {"Al–S": 2.21, "V–S": 2.56, "Ac–S": 2.98}, "neighbours": {"Al": "4 S (1 at 2.21 and 3 at 2.25 Å) [AlS₄ tetrahedron]", "Ac": "8 S at 2.98 to 3.49 Å", "V": "6 S (3 at 2.56 and 3 at 2.58 Å) and 2 V at 3.02 Å [VS₆ octahedron]", "S1": "1 Al at 2.21 Å and 3 Ac at 3.05 Å", "S2": "2 V at 2.56 and 2.58 Å (72° apart) and 4 Ac at 3.03 to 3.49 Å", "S3": "1 Al at 2.25 Å and 3 Ac (1 at 2.98, 1 at 3.07 and 1 at 3.08 Å)"}, "shortest_distances_of_other_pairs_Å": {"Ac–V": 3.73, "Al–Ac": 3.76}, "lowest_mixture_of_other_formulas": [{"formula": "Ac9Al5S21", "space_group": "R3", "share_of_atoms": 0.583, "formation_energy_eV_per_atom": -2.139, "structure_is_by_analogy": true}, {"formula": "Ac2S3", "space_group": "Pnma", "share_of_atoms": 0.25, "formation_energy_eV_per_atom": -2.536, "structure_is_by_analogy": true}, {"formula": "VS", "space_group": "P6_3/mmc", "share_of_atoms": 0.167, "formation_energy_eV_per_atom": -1.319, "structure_is_from": "the Materials Project"}], "energy_above_that_mixture_meV_per_atom": -39}, "notes_on_the_results": {"notes": ["Through its 4 S, Al shares edges with 3 Ac, and corners with 6 Ac. Through its 8 S, Ac shares faces with 2 Ac and 2 V, edges with 1 Al and 4 Ac, and corners with 2 Al, 6 Ac and 2 V. Through its 6 S, V shares faces with 6 Ac and 2 V, and corners with 6 Ac.", "The relaxed crystal is itself among the listed phases, one built by analogy with a form of La₃AlVS₇.", "The band gap is indirect, from a point near k = (0.31, 0.31, 0.5) to a point near k = (0.31, 0.32, 0). The least direct gap lies at a point near k = (0.31, 0.32, 0). Here k is in the reciprocal axes of the conventional cell.", "Without a U, the gap in r²SCAN of a compound with moments on an open d shell can be several times too narrow."]}, "run_times": {"relaxation_and_ground_state": ["The learned potential PET-OMat, first guess at the structure, which DFT may not use (24 atoms): 10 s on 4 vCPUs (AMD EPYC).", "r²SCAN single point, 2 runs (24 atoms): 80 s (45 k-points, light settings) and 4.1 min (36 k-points, spin-polarised) on 4 vCPUs (Intel Xeon).", "r²SCAN single point, 11 runs (spin-polarised): from 40 s (24 atoms, 45 k-points, light settings) to 5.3 min (48 atoms, 40 k-points, light settings) on 16 vCPUs, summing to 21 min.", "r²SCAN relaxation, 2 runs (24 atoms, spin-polarised): 4.9 min (45 k-points, 6 steps) and 8.9 min (36 k-points, 8 steps) on 16 vCPUs (Intel Xeon).", "r²SCAN single point with band energies, 4 runs (24 atoms, spin-polarised): from 57 s (16 k-points, bands at 10 k-points) to 5.1 min (96 k-points, bands at 84 k-points) on 16 vCPUs, summing to 12 min.", "r²SCAN+SOC single point with band energies (24 atoms, 16 k-points, bands at 10 k-points): 7.4 min on 16 vCPUs (Intel Xeon).", "Together these used 15 vCPU-hours."]}}